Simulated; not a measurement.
{"formula": "Mg3In2Bi", "space_group": "P4/mmm", "property": "plasma frequency and Fermi velocity", "method": {"name": "r²SCAN", "program": "The DFT code and BoltzTraP2 26.3.1", "known_error": "In our tests on 28 metals, its plasma frequencies missed the measured ones by 13% in the median and were mostly too high, most of all in the magnets Fe and FeSn, at 1.7 and 2.6 times the measured."}, "notes": ["BoltzTraP2 interpolated the bands from 900 irreducible k-points. The sums over the Fermi surface are at 300 K, without spin–orbit coupling. The plasma frequency is Drude's, unscreened. All electrons are taken to have one mean free path λ, which isn't calculated. Correlations that make electrons heavier are left out."], "values": {"plasma_frequency_eV": 8.11, "rms_fermi_velocity_1e5_m_per_s": 12.5, "resistivity_times_mean_free_path_1e-16_ohm_m2": 9.89, "lowest_plasma_frequency_eV": 6.65, "highest_plasma_frequency_eV": 8.75, "resistivity_times_mean_free_path_along_best_axis_1e-16_ohm_m2": 8.93, "resistivity_times_mean_free_path_along_worst_axis_1e-16_ohm_m2": 12.6}, "structure": {"cell": {"a": 3.336, "c": 13.017}, "sites": [["Mg", "1a", 0, 0, 0], ["Mg", "2g", 0, 0, 0.3199], ["In", "2h", 0.5, 0.5, 0.1611], ["Bi", "1d", 0.5, 0.5, 0.5]], "relaxed_in": "r²SCAN", "starting_structure": "a calculated one from the Alexandria database"}, "ground_state": {"method": "r²SCAN", "program": "dft", "energy_above_hull_meV_per_atom": 110, "magnetic_order": "none"}, "notes_on_the_results": {"notes": ["The plasma frequency is 8.75 eV in the ab plane and 6.65 along c, with a root mean square of 8.11. On their own k-mesh, these sums have 0.39 states per eV and atom at the Fermi level.", "The resistivity times λ is 8.93 × 10⁻¹⁶ Ω m² in the ab plane and 12.6 along c, with a harmonic mean of 9.89."]}, "run_times": {"this_property": ["r²SCAN single point with band energies, 2 runs (6 atoms, 288 k-points): 12 s (bands at 70 k-points) and 17 s (bands at 156 k-points) on 4 vCPUs (AMD EPYC).", "r²SCAN single point with band energies, 5 runs (6 atoms, 288 k-points): from 8 s (bands at 360 k-points) to 13 s (bands at 320 k-points) on 16 vCPUs (AMD EPYC), summing to 56 s.", "BoltzTraP2, band interpolation and Boltzmann transport, 4 runs (6 atoms, 5 bands): from 11 s (156 irreducible k-points) to 14 s (360 irreducible k-points) on 4 vCPUs, summing to 51 s.", "Together these used 20 vCPU-minutes."]}}